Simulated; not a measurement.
{"formula": "PtSnTe", "space_group": "P2_13", "property": "surface energy and band edges", "of": {"face": "(1 1 0)", "termination": "half a plane of Sn, with Pt2SnTe at 1.14 Å beneath it as cut"}, "method": {"name": "r²SCAN on a slab, with HSE06 for the band edges that are marked so", "program": "dft", "known_error": "In our tests on ten faces, ionisation energies were on average 0.4 eV off in HSE06 and 0.8 in r²SCAN, and up to 1.1 and 1.7 too low (MgO), and seven faces' affinities 0.3 and 0.4 eV off on average, and up to 0.9 and 1.2; the surface energy is untested."}, "notes": ["The cut leaves half of one plane on each side, and a face that ends in a whole plane can have very different values.", "The cut breaks 6.6 Pt–Sn (2.69 Å), 3.3 Pt–Te (2.73 Å) and 3.3 Sn–Te (2.87 Å) bonds per nm², for the two new faces together.", "The slab is bare and stoichiometric. A learned potential (PET-OMat) chose its cut and starting positions, from which r²SCAN relaxed it, with its middle held. A reconstruction may have been missed.", "The values leave out spin–orbit coupling."], "caution": "The crystal's structure or ground state is in some doubt; see the notes after the results.", "values": {"surface_energy_J_per_m2": 1.02, "ionisation_energy_eV": 4.64, "electron_affinity_eV": 4.47, "ionisation_energy_hse06_eV": 4.67, "electron_affinity_hse06_eV": 4.42, "gap_at_face_eV": 0.17, "tensile_surface_stress_averaged_over_directions_N_per_m": -0.1, "outer_atoms_move_out_from_slab_middle_A": {"Sn": -0.12}}, "structure": {"cell": {"a": 6.544}, "sites": [["Pt", "4a", 0.2533, 0.2533, 0.2533], ["Sn", "4a", 0.8761, 0.8761, 0.8761], ["Te", "4a", 0.6231, 0.6231, 0.6231]], "relaxed_in": "r²SCAN", "starting_structure": "a calculated one from the Materials Project", "slab": {"atoms": 60, "thickness_A": 23.1, "surface_cell": {"a": 6.54, "b": 9.25, "gamma": 90.0}}}, "ground_state": {"method": "r²SCAN", "program": "dft", "energy_above_hull_meV_per_atom": 14, "magnetic_order": "none"}, "notes_on_the_results": {"notes": ["Another cut of this face gives 1.03 J/m², as the mean of its two sides.", "Another cut of this face gives 0.96 J/m².", "The remaining notes are on the crystal's structure and ground state.", "The crystal lies 14 meV per atom above another structure of this formula, one built by analogy in space group Pbca.", "Without spin–orbit coupling, a narrow gap in r²SCAN of a compound of Sb, Te, Hg or Tl can be too wide as well as too narrow."]}, "run_times": {"this_property": ["The learned potential PET-OMat, first guess at the structure, which DFT may not use (12 atoms): 14 s on 4 vCPUs (AMD EPYC).", "The learned potential PET-OMat, screening and relaxations of candidate slabs, 3 runs (at most 128 atoms): from 1.7 min (1 face) to 6.9 min (8 faces) on 16 vCPUs (AMD EPYC), summing to 11 min.", "r²SCAN relaxation in a fixed cell, 2 runs (cell with vacuum): 4 s (24 atoms, 16 k-points, 5 steps) and 6 s (48 atoms, 18 k-points, 4 steps) on one H100 GPU.", "r²SCAN relaxation in a fixed cell, 15 runs (cell with vacuum): from 47 s (36 atoms, 24 k-points, 4 steps) to 8.2 min (60 atoms, 24 k-points, 6 steps) on 16 vCPUs, summing to 39 min.", "r²SCAN single point, 19 runs: from 19 s (36 atoms, 12 k-points, cell with vacuum) to 10 min (60 atoms, 54 k-points, cell with vacuum) on 16 vCPUs, summing to 55 min.", "r²SCAN single point, 5 runs: from 53 s (12 atoms, 160 k-points) to 2.4 min (12 atoms, 828 k-points) on 4 vCPUs (Intel Xeon), summing to 7.6 min.", "r²SCAN single point with band energies, 4 runs (cell with vacuum): from 95 s (60 atoms, 20 k-points, bands at 14 k-points) to 12 min (72 atoms, 36 k-points, bands at 14 k-points) on 16 vCPUs, summing to 24 min.", "r²SCAN single point with band energies, 2 runs (12 atoms, bands at 1 k-point): 16 s (54 k-points) and 19 s (5×5×5 k-mesh) on 4 vCPUs (Intel Xeon).", "HSE06 single point with band energies, 3 runs (12 atoms, 54 k-points): from 34 s (bands at 6 k-points) to 70 s (bands at 4 k-points) on 16 vCPUs, summing to 2.5 min.", "HSE06 single point, 7 runs: from 41 s (12 atoms, 54 k-points) to 20 min (48 atoms, 8 k-points, cell with vacuum) on 16 vCPUs, summing to 38 min.", "Together these used 46 vCPU-hours and 10 s of an H100.", "These runs were for 6 cuts of its faces together."]}}